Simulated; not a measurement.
{"material": "amorphous Al₃₈Si₃₆B₂₆ oxide", "family": "silicate glasses and oxynitrides", "design": {"base": "B", "second": "Si", "second_percent": 36, "third": "Al", "third_percent": 38, "fourth": null, "fourth_percent": 0, "nitrogen": 0}, "nominal_atomic_percent": {"Al": 14.18, "B": 9.7, "O": 62.69, "Si": 13.43}, "method": "One cell of this glass, which learned potentials quenched from the melt and DFT then relaxed. One cell's values scatter about the glass's. Springs kept the hot anions from pairing. So fast a quench leaves more disorder than a real glass has, and the composition may really crystallise or unmix. VASP then calculated the cells in r²SCAN+rVV10 at one k-point, without spin. A cell counts as relaxed if no force is over 0.15 eV/Å. A learned potential proposes how the ions follow a strain or a field, and directions in which it slides are pinned. That can leave one cell's modulus a fifth too high. The moduli are Voigt's averages, an upper bound. Neighbours are counted within 1.32 times the cation's usual distance to its three nearest anions, and their means are over the cations. The mean bond length averages each kind of bond's median. The formation energy is from the elements' crystals and molecules, whose runs had their own cutoff and k-meshes, with no correction. The electrons' responses are plain r²SCAN's. The spectrum is of independent electrons on a finer mesh, with the empty bands raised by HSE06's shift. Tauc's line is fitted where α is 30,000 to 200,000 per cm, and no gap is given where it ends well below the cells' lowest transitions. The index is at 633 nm, from ε∞ in a finite field, with that spectrum's dispersion.", "check_against_measurements": {"summary": "Against measurements on dense films and bulk glasses of oxides and oxynitrides, this method's mean error, and its root-mean-square error in a change, were: density 1% low and 5% (45 cases); Young's modulus 18% low and 21% (29 cases); index 1% high and 3% (34 cases); dielectric constant κ 3% low and 37% (76 cases); Tauc gap 13% low and 23% (31 cases, and 1 with no value). Over amorphous materials of all sorts, they were 1% high and 2% for 50 bond lengths, and 1% high and 13% for 53 coordination numbers. No formation energy or thermal conductivity was compared.", "properties": {"density": {"bar": "met", "least_change_taken_as_resolved": "12%"}, "Young's modulus": {"bar": "missed, with an error in a change of 21% (23% among films), against a bar of 11% and 64% for predicting no change", "least_change_taken_as_resolved": "26%"}, "refractive index": {"bar": "missed, with an error in a change of 4.1% among films, against a bar of 3.5% and 19% for predicting no change", "least_change_taken_as_resolved": "7%"}, "dielectric constant κ": {"bar": "missed, with an error in a change of 37% (45% among films), against a bar of 15% and 90% for predicting no change", "least_change_taken_as_resolved": "57%"}, "Tauc gap": {"bar": "missed, with an error in a change of 23%, against a bar of 9% and 39% for predicting no change", "least_change_taken_as_resolved": "26%"}, "mean bond length": {"bar": "missed, with an error in a change of 2.7% among films, against a bar of 2% and 22% for predicting no change", "least_change_taken_as_resolved": "4%"}, "mean coordination number": {"bar": "missed, with an error in a change of 13% (15% among films), against a bar of 10% and 69% for predicting no change", "least_change_taken_as_resolved": "17%"}}}, "atoms_in_the_cell": {"Al": 14, "B": 10, "O": 64, "Si": 14}, "density_g_per_cm3": 2.381, "youngs_modulus_gpa": 80.086, "mean_coordination": 3.842, "mean_bond_length_angstrom": 1.624, "formation_energy_ev_per_atom": -2.908, "static_dielectric_constant": 4.988, "refractive_index": 1.525, "tauc_gap_ev": 6.789, "bulk_modulus_gpa": 55.77, "shear_modulus_gpa": 31.764, "electronic_dielectric_constant": 2.298, "hse06_gap_between_levels_at_gamma_ev": 6.075, "failures": [], "structure_from_the_learned_potential": {"cubic_cell_side_angstrom": 11.003, "positions_angstrom": {"Al": [[3.692, 2.817, 7.66], [10.609, 9.415, 2.445], [7.943, 8.137, 3.825], [3.617, 7.55, 2.394], [7.709, 2.091, 8.09], [8.561, 3.776, 5.452], [9.623, 4.503, 1.585], [6.721, 10.601, 2.076], [9.191, 7.566, 8.854], [0.176, 8.99, 10.151], [5.446, 1.338, 5.769], [1.341, 7.61, 7.511], [3.154, 7.294, 9.507], [6.613, 9.026, 7.353]], "B": [[1.025, 3.125, 8.496], [1.617, 5.247, 9.441], [3.39, 0.208, 7.105], [1.873, 8.471, 0.867], [3.682, 10.299, 1.963], [4.558, 10.774, 8.992], [4.011, 9.027, 7.224], [3.579, 4.067, 2.819], [6.77, 10.143, 4.885], [0.676, 7.83, 4.593]], "O": [[0.459, 6.56, 4.024], [2.736, 4.921, 2.184], [3.754, 1.388, 6.504], [7.751, 8.293, 8.34], [9.123, 7.366, 4.772], [5.917, 5.066, 10.96], [9.222, 5.504, 2.909], [8.846, 1.068, 8.813], [9.825, 4.891, 5.352], [8.537, 2.298, 4.574], [10.959, 7.995, 8.582], [3.236, 2.771, 3.002], [5.14, 0.363, 10.05], [4.992, 10.433, 1.982], [4.782, 7.208, 10.022], [6.74, 5.546, 7.454], [9.466, 8.282, 10.548], [7.302, 9.799, 3.613], [3.379, 10.042, 6.462], [4.708, 6.006, 5.708], [5.642, 10.831, 4.954], [4.961, 6.906, 1.608], [6.795, 4.484, 5.119], [7.558, 1.069, 2.294], [5.545, 2.342, 4.388], [8.4, 4.205, 0.418], [3.057, 8.23, 7.945], [9.668, 2.717, 2.247], [6.148, 2.491, 0.17], [7.204, 3.582, 2.739], [0.464, 8.94, 3.846], [8.462, 3.537, 7.196], [1.083, 7.871, 5.885], [7.433, 9.61, 5.935], [0.214, 5.021, 1.127], [10.158, 1.616, 10.993], [5.085, 9.698, 8.261], [5.077, 8.34, 6.451], [9.029, 5.812, 8.753], [4.34, 2.787, 9.254], [6.407, 7.424, 4.272], [0.593, 9.079, 0.992], [2.757, 0.211, 2.363], [2.038, 3.226, 7.631], [1.983, 7.148, 1.604], [10.332, 0.121, 2.263], [1.11, 2.067, 1.641], [9.02, 8.401, 2.186], [3.106, 9.07, 1.524], [3.554, 1.926, 0.565], [7.322, 3.629, 9.213], [7.45, 9.822, 0.705], [6.463, 1.435, 7.168], [10.988, 10.591, 9.579], [0.26, 2.016, 8.605], [0.775, 4.214, 9.345], [7.245, 7.233, 0.373], [1.989, 8.321, 10.428], [4.771, 4.579, 3.247], [3.355, 0.252, 8.504], [1.99, 6.177, 8.494], [4.858, 3.725, 6.781], [3.771, 7.823, 4.072], [2.293, 5.563, 10.631]], "Si": [[6.967, 3.861, 10.857], [10.605, 1.494, 1.517], [5.714, 6.658, 0.228], [6.012, 3.713, 3.811], [1.678, 5.568, 1.171], [2.662, 1.744, 1.893], [7.976, 4.793, 8.191], [8.205, 2.292, 3.002], [5.714, 4.959, 6.348], [9.925, 6.064, 4.252], [4.769, 1.919, 10.504], [10.306, 1.028, 9.482], [5.002, 7.443, 5.015], [8.259, 8.463, 0.67]]}}, "structure_relaxed_by_dft": {"cubic_cell_side_angstrom": 10.99, "positions_angstrom": {"Al": [[3.695, 2.813, 7.656], [10.595, 9.409, 2.441], [7.945, 8.129, 3.809], [3.612, 7.552, 2.388], [7.683, 2.082, 8.074], [8.556, 3.779, 5.446], [9.607, 4.506, 1.584], [6.728, 10.586, 2.064], [9.19, 7.545, 8.845], [0.18, 8.968, 10.133], [5.43, 1.334, 5.753], [1.349, 7.596, 7.5], [3.151, 7.275, 9.498], [6.612, 9.023, 7.348]], "B": [[1.018, 3.112, 8.494], [1.608, 5.236, 9.435], [3.377, 0.206, 7.085], [1.876, 8.477, 0.861], [3.691, 10.295, 1.967], [4.545, 10.757, 8.99], [4.015, 9.012, 7.215], [3.559, 4.068, 2.835], [6.772, 10.142, 4.875], [0.696, 7.822, 4.581]], "O": [[0.463, 6.549, 4.005], [2.72, 4.912, 2.181], [3.745, 1.39, 6.489], [7.755, 8.282, 8.327], [9.127, 7.376, 4.772], [5.904, 5.047, 10.946], [9.201, 5.489, 2.923], [8.819, 1.058, 8.794], [9.817, 4.903, 5.372], [8.528, 2.308, 4.562], [10.949, 7.976, 8.564], [3.216, 2.77, 3.026], [5.114, 0.347, 10.064], [5.004, 10.422, 1.983], [4.785, 7.185, 9.991], [6.725, 5.544, 7.466], [9.466, 8.251, 10.534], [7.311, 9.788, 3.601], [3.377, 10.023, 6.449], [4.705, 6.008, 5.699], [5.635, 10.821, 4.93], [4.946, 6.895, 1.596], [6.791, 4.488, 5.118], [7.548, 1.075, 2.28], [5.545, 2.35, 4.387], [8.391, 4.206, 0.414], [3.065, 8.205, 7.932], [9.652, 2.725, 2.234], [6.142, 2.475, 0.191], [7.188, 3.59, 2.726], [0.479, 8.931, 3.83], [8.43, 3.527, 7.184], [1.104, 7.848, 5.873], [7.432, 9.621, 5.936], [0.196, 5.051, 1.111], [10.129, 1.607, 10.975], [5.081, 9.691, 8.245], [5.093, 8.333, 6.438], [9.022, 5.793, 8.753], [4.346, 2.775, 9.248], [6.41, 7.416, 4.25], [0.592, 9.082, 0.986], [2.765, 0.215, 2.383], [2.043, 3.225, 7.64], [1.984, 7.152, 1.603], [10.304, 0.125, 2.265], [1.101, 2.063, 1.637], [9.019, 8.377, 2.179], [3.114, 9.07, 1.509], [3.547, 1.933, 0.584], [7.309, 3.607, 9.207], [7.459, 9.807, 0.694], [6.426, 1.424, 7.167], [10.967, 10.568, 9.566], [0.247, 2.007, 8.593], [0.77, 4.198, 9.354], [7.237, 7.214, 0.364], [1.99, 8.314, 10.408], [4.756, 4.585, 3.256], [3.348, 0.255, 8.489], [1.977, 6.164, 8.482], [4.852, 3.726, 6.779], [3.768, 7.825, 4.064], [2.294, 5.571, 10.62]], "Si": [[6.956, 3.843, 10.849], [10.581, 1.495, 1.511], [5.707, 6.64, 0.22], [6.004, 3.723, 3.809], [1.672, 5.574, 1.174], [2.651, 1.746, 1.91], [7.961, 4.778, 8.193], [8.19, 2.298, 2.992], [5.707, 4.961, 6.35], [9.917, 6.062, 4.256], [4.76, 1.912, 10.508], [10.281, 1.016, 9.461], [5.006, 7.441, 5.001], [8.256, 8.439, 0.663]]}}, "run_times": ["melt and quench on the learned potential PET-MAD-S 1.6 (with VASP's single points, to correct its pressure), 6 runs (99 to 102 atoms): 6,320 to 8,778 s each on 4 vCPUs (AMD EPYC).", "r²SCAN+rVV10 relaxation in VASP, 6 runs (99 to 102 atoms): 193 to 539 s each on 16 vCPUs (AMD EPYC, Intel Xeon).", "r²SCAN response to a field in VASP, 4 runs (99 to 102 atoms): 537 to 1,494 s each on 16 vCPUs (AMD EPYC, Intel Xeon).", "r²SCAN response to a field in VASP (again, by damped steps, as the Born charges had missed their sum rule), 3 runs (99 to 102 atoms): 975 to 2,071 s each on 16 vCPUs (AMD EPYC, Intel Xeon).", "r²SCAN+rVV10 force constants in VASP, 4 runs (99 to 102 atoms): 438 to 824 s each on 16 vCPUs (AMD EPYC, Intel Xeon).", "r²SCAN+rVV10 elastic constants in VASP, 6 runs (99 to 102 atoms): 643 to 1,176 s each on 16 vCPUs (AMD EPYC, Intel Xeon).", "HSE06 levels in VASP, 4 runs (99 to 102 atoms): 75 to 184 s each on 16 vCPUs (AMD EPYC, Intel Xeon).", "r²SCAN optical spectrum in VASP, 4 runs (99 to 102 atoms): 469 to 759 s each on 16 vCPUs (AMD EPYC)."]}